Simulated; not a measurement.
{"formula": "V4Mo3Rh", "space_group": "Pmmm", "property": "plasma frequency and Fermi velocity", "method": {"name": "r²SCAN", "program": "The DFT code and BoltzTraP2 26.3.1", "known_error": "In our tests on 28 metals, its plasma frequencies missed the measured ones by 13% in the median and were mostly too high, most of all in the magnets Fe and FeSn, at 1.7 and 2.6 times the measured."}, "notes": ["BoltzTraP2 interpolated the bands from 2046 irreducible k-points. The sums over the Fermi surface are at 300 K, without spin–orbit coupling. The plasma frequency is Drude's, unscreened. All electrons are taken to have one mean free path λ, which isn't calculated. Correlations that make electrons heavier are left out."], "values": {"plasma_frequency_eV": 4.85, "rms_fermi_velocity_1e5_m_per_s": 4.55, "resistivity_times_mean_free_path_1e-16_ohm_m2": 10.6, "lowest_plasma_frequency_eV": 4.65, "highest_plasma_frequency_eV": 5.07, "resistivity_times_mean_free_path_along_best_axis_1e-16_ohm_m2": 10.0, "resistivity_times_mean_free_path_along_worst_axis_1e-16_ohm_m2": 11.2}, "structure": {"cell": {"a": 3.037, "b": 4.321, "c": 8.586}, "sites": [["V", "1a", 0, 0, 0], ["V", "1c", 0, 0, 0.5], ["V", "2r", 0, 0.5, 0.2476], ["Mo", "1f", 0.5, 0.5, 0], ["Mo", "2s", 0.5, 0, 0.2557], ["Rh", "1h", 0.5, 0.5, 0.5]], "relaxed_in": "r²SCAN", "starting_structure": "a calculated one from the Alexandria database"}, "ground_state": {"method": "r²SCAN", "program": "dft", "energy_above_hull_meV_per_atom": 14, "magnetic_order": "none"}, "notes_on_the_results": {"notes": ["The plasma frequency is 5.07 eV along a, 4.81 along b and 4.65 along c, with a root mean square of 4.85. On their own k-mesh, these sums have 0.61 states per eV and atom at the Fermi level.", "The resistivity times λ is 10.0 × 10⁻¹⁶ Ω m² along a, 10.8 along b and 11.2 along c, with a harmonic mean of 10.6."]}, "run_times": {"this_property": ["r²SCAN single point with band energies (8 atoms, 420 k-points, bands at 120 k-points): 18 s on 4 vCPUs (AMD EPYC).", "r²SCAN single point with band energies, 7 runs (8 atoms, 420 k-points): from 8 s (bands at 306 k-points) to 15 s (bands at 788 k-points) on 16 vCPUs (AMD EPYC), summing to 82 s.", "BoltzTraP2, band interpolation and Boltzmann transport, 4 runs (8 atoms): from 6 s (9 bands, 120 irreducible k-points) to 32 s (10 bands, 2,046 irreducible k-points) on 4 vCPUs (AMD EPYC), summing to 52 s.", "Together these used 27 vCPU-minutes."]}}